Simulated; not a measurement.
{"material": "amorphous Ba₀.₇Mg₀.₃O₁ on 4H-SiC", "family": "amorphous insulators on GaN and silicon carbide", "design": {"channel": "4H-SiC", "host": "Ba", "guest": "Mg", "share": 0.3, "nitrogen": 0}, "what": "one periodic stack of amorphous Ba₀.₇Mg₀.₃O₁ and 4H-SiC(0001), with two interfaces", "formula": "Ba32Mg14C120H24O58Si120", "method": "Quenched from the melt with the learned potential PET-MAD, and partly relaxed in r²SCAN with the channel's inner planes held. The barriers use this stack's line-up, HSE06 edges for the channel, and dielectric-dependent PBE0 edges for the vibrating glass. The channel is two mirrored halves, whose backs are capped with hydrogen and face each other across a gap.", "check_against_measurements": {"summary": "Barriers for holes were compared with 18 photoemission values from three groups, mostly of simple oxides on GaN. A change of insulator within one group's values was 0.63 eV off, against 1.03 eV for predicting no change, but among the metal oxides alone it was hardly better than predicting no change. Barriers for electrons failed the same check (1.6 eV off, no better than no change), and oxynitrides, the interface's own dipole and the other properties are unchecked.", "properties": {"barrier for holes": {"bar": "missed, with an error in a change of 0.63 eV, where 0.5 was allowed and predicting no change gives 1.03", "least_change_taken_as_resolved": "0.65 eV"}}, "failed": {"barrier for electrons": "an error in a change of 1.63 eV, against a bar of 0.50 and 1.60 for predicting no change"}}, "known_limit": "Against 12 measured cases on GaN and SiC, ten of this method's conduction edges were within about 0.8 eV, as often high as low. MgO's was about 3 eV too low, and that of an oxide of Al and Ti 1.5 eV too high. So a change in the barrier for electrons between insulators was no better than predicting none.", "caveats": ["By our own rule, a cell is partly crystallised if its cations' strongest Bragg peak is over half a perfect crystal's. Glassy ones have 0.15 to 0.4 of it, and some lie between.", "The hybrid's gaps of these glasses can miss those of real films by about 2 eV either way. Silica's is 9.9 eV against a measured 8.9 (Afanas'ev and Stesmans, 2000), and MgO's barriers on GaN are 2.3 eV for holes and 0.1 for electrons, against a measured 1.2 and 2.8 (Supardan and colleagues, 2019)."], "quench_ps": 13.8, "partly_crystallised": false, "strongest_bragg_peak_of_the_cations": 0.287, "barriers_ev": {"electrons": -0.354, "holes": 1.41}, "r2scan_gap_at_one_k_point_ev": 1.337, "largest_force_left_ev_angstrom": 0.129, "structure_from_learned_potential": {"lattice_angstrom": [[9.228, 5.328, 0.0], [-9.228, 5.328, 0.0], [0.0, 0.0, 51.837]], "sites_fractional": [["Si", 0.0044, 0.5108, 0.5299], ["Si", 0.1646, 0.8399, 0.5301], ["Si", 0.9983, 0.003, 0.521], ["Si", 0.1647, 0.3364, 0.5307], ["Si", 0.3364, 0.6699, 0.5297], ["Si", 0.3337, 0.1669, 0.5307], ["Si", 0.4971, 0.4966, 0.5299], ["Si", 0.6746, 0.8305, 0.5298], ["Si", 0.4995, 0.999, 0.5313], ["Si", 0.667, 0.3343, 0.5309], ["Si", 0.8298, 0.6642, 0.5206], ["Si", 0.832, 0.1662, 0.5301], ["C", 0.17, 0.6744, 0.5171], ["C", 0.3332, 0.0012, 0.5175], ["C", 0.1671, 0.1691, 0.5173], ["C", 0.332, 0.4994, 0.5171], ["C", 0.5065, 0.8349, 0.518], ["C", 0.4998, 0.3325, 0.5175], ["C", 0.6628, 0.6625, 0.5157], ["C", 0.8318, 0.0011, 0.5157], ["C", 0.6661, 0.1672, 0.5179], ["C", 0.8337, 0.4995, 0.5163], ["C", 0.997, 0.834, 0.5156], ["C", 0.999, 0.3368, 0.518], ["Si", 0.1682, 0.6683, 0.4807], ["Si", 0.3345, 0.0002, 0.481], ["Si", 0.1678, 0.1684, 0.4798], ["Si", 0.3326, 0.4997, 0.4807], ["Si", 0.501, 0.8339, 0.4811], ["Si", 0.4998, 0.3324, 0.4809], ["Si", 0.6643, 0.6653, 0.4792], ["Si", 0.8319, 0.0006, 0.4793], ["Si", 0.6659, 0.1667, 0.4811], ["Si", 0.8329, 0.4984, 0.4795], ["Si", 0.0004, 0.8334, 0.4785], ["Si", 0.0002, 0.3347, 0.481], ["C", 0.1667, 0.5, 0.468], ["C", 0.3333, 0.8333, 0.468], ["C", 0.1667, 1.0, 0.468], ["C", 0.3333, 0.3333, 0.468], ["C", 0.5, 0.6667, 0.468], ["C", 0.5, 0.1667, 0.468], ["C", 0.6667, 0.5, 0.468], ["C", 0.8333, 0.8333, 0.468], ["C", 0.6667, 1.0, 0.468], ["C", 0.8333, 0.3333, 0.468], ["C", 0.0, 0.6667, 0.468], ["C", 0.0, 0.1667, 0.468], ["Si", 0.1667, 0.5, 0.4315], ["Si", 0.3333, 0.8333, 0.4315], ["Si", 0.1667, 1.0, 0.4315], ["Si", 0.3333, 0.3333, 0.4315], ["Si", 0.5, 0.6667, 0.4315], ["Si", 0.5, 0.1667, 0.4315], ["Si", 0.6667, 0.5, 0.4315], ["Si", 0.8333, 0.8333, 0.4315], ["Si", 0.6667, 1.0, 0.4315], ["Si", 0.8333, 0.3333, 0.4315], ["Si", 0.0, 0.6667, 0.4315], ["Si", 0.0, 0.1667, 0.4315], ["C", 0.1667, 0.6667, 0.4193], ["C", 0.3333, 0.0, 0.4193], ["C", 0.1667, 0.1667, 0.4193], ["C", 0.3333, 0.5, 0.4193], ["C", 0.5, 0.8333, 0.4193], ["C", 0.5, 0.3333, 0.4193], ["C", 0.6667, 0.6667, 0.4193], ["C", 0.8333, 0.0, 0.4193], ["C", 0.6667, 0.1667, 0.4193], ["C", 0.8333, 0.5, 0.4193], ["C", 0.0, 0.8333, 0.4193], ["C", 0.0, 0.3333, 0.4193], ["Si", 0.1667, 0.6667, 0.3829], ["Si", 0.3333, 0.0, 0.3829], ["Si", 0.1667, 0.1667, 0.3829], ["Si", 0.3333, 0.5, 0.3829], ["Si", 0.5, 0.8333, 0.3829], ["Si", 0.5, 0.3333, 0.3829], ["Si", 0.6667, 0.6667, 0.3829], ["Si", 0.8333, 0.0, 0.3829], ["Si", 0.6667, 0.1667, 0.3829], ["Si", 0.8333, 0.5, 0.3829], ["Si", 0.0, 0.8333, 0.3829], ["Si", 0.0, 0.3333, 0.3829], ["C", 1.0, 0.5, 0.3709], ["C", 0.1667, 0.8333, 0.3709], ["C", 0.0, 0.0, 0.3709], ["C", 0.1667, 0.3333, 0.3709], ["C", 0.3333, 0.6667, 0.3709], ["C", 0.3333, 0.1667, 0.3709], ["C", 0.5, 0.5, 0.3709], ["C", 0.6667, 0.8333, 0.3709], ["C", 0.5, 1.0, 0.3709], ["C", 0.6667, 0.3333, 0.3709], ["C", 0.8333, 0.6667, 0.3709], ["C", 0.8333, 0.1667, 0.3709], ["Si", 1.0, 0.5, 0.3344], ["Si", 0.1667, 0.8333, 0.3344], ["Si", 0.0, 0.0, 0.3344], ["Si", 0.1667, 0.3333, 0.3344], ["Si", 0.3333, 0.6667, 0.3344], ["Si", 0.3333, 0.1667, 0.3344], ["Si", 0.5, 0.5, 0.3344], ["Si", 0.6667, 0.8333, 0.3344], ["Si", 0.5, 1.0, 0.3344], ["Si", 0.6667, 0.3333, 0.3344], ["Si", 0.8333, 0.6667, 0.3344], ["Si", 0.8333, 0.1667, 0.3344], ["C", 0.1667, 0.6667, 0.3222], ["C", 0.3333, 0.0, 0.3222], ["C", 0.1667, 0.1667, 0.3222], ["C", 0.3333, 0.5, 0.3222], ["C", 0.5, 0.8333, 0.3222], ["C", 0.5, 0.3333, 0.3222], ["C", 0.6667, 0.6667, 0.3222], ["C", 0.8333, 0.0, 0.3222], ["C", 0.6667, 0.1667, 0.3222], ["C", 0.8333, 0.5, 0.3222], ["C", 0.0, 0.8333, 0.3222], ["C", 0.0, 0.3333, 0.3222], ["H", 0.1667, 0.6667, 0.3016], ["H", 0.3333, 0.0, 0.3016], ["H", 0.1667, 0.1667, 0.3016], ["H", 0.3333, 0.5, 0.3016], ["H", 0.5, 0.8333, 0.3016], ["H", 0.5, 0.3333, 0.3016], ["H", 0.6667, 0.6667, 0.3016], ["H", 0.8333, 0.0, 0.3016], ["H", 0.6667, 0.1667, 0.3016], ["H", 0.8333, 0.5, 0.3016], ["H", 0.0, 0.8333, 0.3016], ["H", 0.0, 0.3333, 0.3016], ["Si", 0.9988, 0.5017, 0.9993], ["Si", 0.1687, 0.8378, 0.0011], ["Si", 0.0033, 0.0035, 0.9979], ["Si", 0.1684, 0.3359, 0.9993], ["Si", 0.3321, 0.6681, 0.9983], ["Si", 0.3366, 0.1711, 0.9999], ["Si", 0.5023, 0.505, 0.9981], ["Si", 0.6685, 0.8398, 0.9971], ["Si", 0.5002, 0.0001, 0.0111], ["Si", 0.6669, 0.3378, 0.9987], ["Si", 0.838, 0.6734, 0.9975], ["Si", 0.8371, 0.1687, 0.9989], ["C", 0.1667, 0.6683, 0.012], ["C", 0.3347, 0.0044, 0.0135], ["C", 0.1688, 0.1693, 0.0117], ["C", 0.3348, 0.5037, 0.0113], ["C", 0.4998, 0.8322, 0.0122], ["C", 0.5021, 0.3376, 0.0119], ["C", 0.6687, 0.6724, 0.0103], ["C", 0.835, 0.0025, 0.0111], ["C", 0.6691, 0.1694, 0.012], ["C", 0.8334, 0.5027, 0.0113], ["C", 0.0022, 0.8378, 0.0119], ["C", 0.0005, 0.3353, 0.0116], ["Si", 0.1658, 0.6658, 0.0483], ["Si", 0.332, 0.0009, 0.05], ["Si", 0.1668, 0.1674, 0.0481], ["Si", 0.3334, 0.5003, 0.0479], ["Si", 0.5, 0.831, 0.0493], ["Si", 0.5005, 0.3353, 0.0481], ["Si", 0.6676, 0.6679, 0.0473], ["Si", 0.8343, 0.0001, 0.0477], ["Si", 0.6689, 0.1689, 0.0494], ["Si", 0.8332, 0.5012, 0.0478], ["Si", 0.9993, 0.8336, 0.0481], ["Si", 0.0005, 0.3335, 0.0481], ["C", 0.1667, 0.5, 0.0606], ["C", 0.3333, 0.8333, 0.0606], ["C", 0.1667, 1.0, 0.0606], ["C", 0.3333, 0.3333, 0.0606], ["C", 0.5, 0.6667, 0.0606], ["C", 0.5, 0.1667, 0.0606], ["C", 0.6667, 0.5, 0.0606], ["C", 0.8333, 0.8333, 0.0606], ["C", 0.6667, 1.0, 0.0606], ["C", 0.8333, 0.3333, 0.0606], ["C", 0.0, 0.6667, 0.0606], ["C", 0.0, 0.1667, 0.0606], ["Si", 0.1667, 0.5, 0.0971], ["Si", 0.3333, 0.8333, 0.0971], ["Si", 0.1667, 1.0, 0.0971], ["Si", 0.3333, 0.3333, 0.0971], ["Si", 0.5, 0.6667, 0.0971], ["Si", 0.5, 0.1667, 0.0971], ["Si", 0.6667, 0.5, 0.0971], ["Si", 0.8333, 0.8333, 0.0971], ["Si", 0.6667, 1.0, 0.0971], ["Si", 0.8333, 0.3333, 0.0971], ["Si", 0.0, 0.6667, 0.0971], ["Si", 0.0, 0.1667, 0.0971], ["C", 0.1667, 0.6667, 0.1093], ["C", 0.3333, 0.0, 0.1093], ["C", 0.1667, 0.1667, 0.1093], ["C", 0.3333, 0.5, 0.1093], ["C", 0.5, 0.8333, 0.1093], ["C", 0.5, 0.3333, 0.1093], ["C", 0.6667, 0.6667, 0.1093], ["C", 0.8333, 0.0, 0.1093], ["C", 0.6667, 0.1667, 0.1093], ["C", 0.8333, 0.5, 0.1093], ["C", 0.0, 0.8333, 0.1093], ["C", 0.0, 0.3333, 0.1093], ["Si", 0.1667, 0.6667, 0.1457], ["Si", 0.3333, 0.0, 0.1457], ["Si", 0.1667, 0.1667, 0.1457], ["Si", 0.3333, 0.5, 0.1457], ["Si", 0.5, 0.8333, 0.1457], ["Si", 0.5, 0.3333, 0.1457], ["Si", 0.6667, 0.6667, 0.1457], ["Si", 0.8333, 0.0, 0.1457], ["Si", 0.6667, 0.1667, 0.1457], ["Si", 0.8333, 0.5, 0.1457], ["Si", 0.0, 0.8333, 0.1457], ["Si", 0.0, 0.3333, 0.1457], ["C", 1.0, 0.5, 0.1578], ["C", 0.1667, 0.8333, 0.1578], ["C", 0.0, 0.0, 0.1578], ["C", 0.1667, 0.3333, 0.1578], ["C", 0.3333, 0.6667, 0.1578], ["C", 0.3333, 0.1667, 0.1578], ["C", 0.5, 0.5, 0.1578], ["C", 0.6667, 0.8333, 0.1578], ["C", 0.5, 1.0, 0.1578], ["C", 0.6667, 0.3333, 0.1578], ["C", 0.8333, 0.6667, 0.1578], ["C", 0.8333, 0.1667, 0.1578], ["Si", 1.0, 0.5, 0.1943], ["Si", 0.1667, 0.8333, 0.1943], ["Si", 0.0, 0.0, 0.1943], ["Si", 0.1667, 0.3333, 0.1943], ["Si", 0.3333, 0.6667, 0.1943], ["Si", 0.3333, 0.1667, 0.1943], ["Si", 0.5, 0.5, 0.1943], ["Si", 0.6667, 0.8333, 0.1943], ["Si", 0.5, 1.0, 0.1943], ["Si", 0.6667, 0.3333, 0.1943], ["Si", 0.8333, 0.6667, 0.1943], ["Si", 0.8333, 0.1667, 0.1943], ["C", 0.1667, 0.6667, 0.2065], ["C", 0.3333, 0.0, 0.2065], ["C", 0.1667, 0.1667, 0.2065], ["C", 0.3333, 0.5, 0.2065], ["C", 0.5, 0.8333, 0.2065], ["C", 0.5, 0.3333, 0.2065], ["C", 0.6667, 0.6667, 0.2065], ["C", 0.8333, 0.0, 0.2065], ["C", 0.6667, 0.1667, 0.2065], ["C", 0.8333, 0.5, 0.2065], ["C", 0.0, 0.8333, 0.2065], ["C", 0.0, 0.3333, 0.2065], ["H", 0.1667, 0.6667, 0.2271], ["H", 0.3333, 0.0, 0.2271], ["H", 0.1667, 0.1667, 0.2271], ["H", 0.3333, 0.5, 0.2271], ["H", 0.5, 0.8333, 0.2271], ["H", 0.5, 0.3333, 0.2271], ["H", 0.6667, 0.6667, 0.2271], ["H", 0.8333, 0.0, 0.2271], ["H", 0.6667, 0.1667, 0.2271], ["H", 0.8333, 0.5, 0.2271], ["H", 0.0, 0.8333, 0.2271], ["H", 0.0, 0.3333, 0.2271], ["Mg", 0.3533, 0.4132, 0.6347], ["O", 0.2419, 0.3197, 0.7252], ["O", 0.3093, 0.5899, 0.8779], ["Ba", 0.8857, 0.0747, 0.6588], ["Ba", 0.1066, 0.4878, 0.651], ["Ba", 0.7449, 0.6038, 0.5899], ["Mg", 0.2998, 0.1217, 0.6507], ["O", 0.132, 0.8554, 0.56], ["O", 0.9871, 0.1074, 0.7847], ["O", 0.8589, 0.6253, 0.753], ["O", 0.1302, 0.6759, 0.6834], ["O", 0.7456, 0.6046, 0.6883], ["O", 0.3306, 0.1917, 0.6887], ["O", 0.5559, 0.0827, 0.8371], ["O", 0.4734, 0.1025, 0.6561], ["O", 0.3431, 0.2756, 0.917], ["Ba", 0.6649, 0.9473, 0.5939], ["Ba", 0.6748, 0.2167, 0.8772], ["Mg", 0.6211, 0.006, 0.7116], ["O", 0.3326, 0.682, 0.9672], ["O", 0.2006, 0.7524, 0.9195], ["Ba", 0.6913, 0.5035, 0.9343], ["O", 0.8476, 0.6785, 0.9666], ["Ba", 0.7055, 0.3419, 0.6511], ["Mg", 0.7873, 0.0627, 0.7804], ["Ba", 0.5232, 0.4341, 0.7173], ["Ba", 0.1959, 0.7343, 0.5932], ["Mg", 0.5446, 0.8095, 0.7649], ["Ba", 0.0886, 0.0419, 0.5921], ["O", 0.0012, 0.5369, 0.5602], ["Ba", 0.9677, 0.2278, 0.7321], ["Mg", 0.1975, 0.1158, 0.7181], ["O", 0.6648, 0.8678, 0.7976], ["O", 0.7796, 0.1837, 0.6249], ["Ba", 0.1858, 0.8106, 0.7438], ["Mg", 0.3388, 0.5048, 0.5779], ["Ba", 0.9474, 0.4864, 0.7885], ["O", 0.0256, 0.3138, 0.686], ["O", 0.6557, 0.2246, 0.7094], ["Ba", 0.5374, 0.059, 0.9533], ["Mg", 0.1624, 0.683, 0.9541], ["O", 0.2135, 0.9595, 0.6244], ["Ba", 0.0539, 0.5554, 0.889], ["O", 0.5257, 0.3109, 0.7917], ["Ba", 0.9977, 0.7818, 0.6545], ["Ba", 0.8048, 0.8154, 0.7248], ["Ba", 0.4937, 0.1827, 0.5946], ["O", 0.4113, 0.9344, 0.7099], ["O", 0.009, 0.3179, 0.9128], ["Ba", 0.8932, 0.9455, 0.8246], ["O", 0.0073, 0.5032, 0.9675], ["O", 0.6618, 0.3202, 0.9678], ["O", 0.4947, 0.9951, 0.5624], ["O", 0.718, 0.8225, 0.5593], ["Ba", 0.6687, 0.5878, 0.7873], ["O", 0.0746, 0.4977, 0.7462], ["O", 0.7995, 0.3984, 0.8348], ["O", 0.7612, 0.228, 0.7854], ["O", 0.6482, 0.8961, 0.6842], ["Ba", 0.2246, 0.3362, 0.8842], ["O", 0.6949, 0.9865, 0.7453], ["Mg", 0.6445, 0.2497, 0.814], ["O", 0.1668, 0.336, 0.562], ["Ba", 0.8933, 0.4976, 0.7128], ["Ba", 0.171, 0.9847, 0.9333], ["O", 0.6804, 0.3506, 0.5618], ["O", 0.504, 0.5077, 0.561], ["O", 0.1678, 0.3349, 0.9676], ["Mg", 0.4633, 0.1211, 0.6936], ["Ba", 0.5252, 0.1218, 0.759], ["Mg", 0.2087, 0.2937, 0.6826], ["O", 0.3372, 0.6668, 0.5608], ["O", 0.3208, 0.1672, 0.5615], ["Ba", 0.6221, 0.6778, 0.6565], ["Ba", 0.2584, 0.2552, 0.7772], ["O", 0.9444, 0.5712, 0.6239], ["Mg", 0.7914, 0.5518, 0.8516], ["O", 0.8265, 0.8502, 0.6216], ["O", 0.3597, 0.4974, 0.6718], ["Mg", 0.3318, 0.3259, 0.9519], ["Ba", 0.4461, 0.8415, 0.8241], ["O", 0.0103, 0.0212, 0.7021], ["O", 0.3821, 0.8362, 0.7749], ["O", 0.1927, 0.8553, 0.9703], ["Ba", 0.8347, 0.01, 0.9324], ["O", 0.6124, 0.0131, 0.9123], ["O", 0.8325, 0.1427, 0.5607], ["Ba", 0.296, 0.5848, 0.7185], ["O", 0.8353, 0.1779, 0.9674], ["O", 0.3395, 0.1629, 0.9687], ["Ba", 0.4324, 0.7353, 0.9171], ["O", 0.0066, 0.0074, 0.9668], ["Mg", 0.0074, 0.3414, 0.95], ["Ba", 0.9582, 0.3482, 0.5917], ["O", 0.4952, 0.4951, 0.9669], ["O", 0.6544, 0.8586, 0.9665], ["O", 0.2986, 0.5311, 0.6134], ["O", 0.7856, 0.5075, 0.8875], ["O", 0.5266, 0.6362, 0.7476], ["O", 0.8302, 0.7018, 0.8278], ["Ba", 0.3926, 0.8442, 0.6643], ["O", 0.1877, 0.2214, 0.6433], ["O", 0.5398, 0.4224, 0.6254], ["O", 0.2625, 0.0724, 0.7493]]}, "structure_after_r2scan": {"lattice_angstrom": [[9.228, 5.328, 0.0], [-9.228, 5.328, 0.0], [0.0, 0.0, 51.837]], "sites_fractional": [["Si", 0.0022, 0.508, 0.53], ["Si", 0.165, 0.8369, 0.5304], ["Si", 0.9977, 0.0012, 0.5212], ["Si", 0.1647, 0.3344, 0.5303], ["Si", 0.3365, 0.6666, 0.5301], ["Si", 0.3316, 0.1642, 0.5305], ["Si", 0.4982, 0.4948, 0.5297], ["Si", 0.6746, 0.829, 0.5297], ["Si", 0.4992, 0.9958, 0.5311], ["Si", 0.6653, 0.3303, 0.5304], ["Si", 0.83, 0.6636, 0.5206], ["Si", 0.8299, 0.1627, 0.5298], ["C", 0.1697, 0.6713, 0.5175], ["C", 0.3327, 0.999, 0.5176], ["C", 0.1663, 0.1674, 0.5169], ["C", 0.3327, 0.498, 0.517], ["C", 0.5052, 0.8322, 0.518], ["C", 0.4987, 0.3301, 0.5173], ["C", 0.6628, 0.6612, 0.5155], ["C", 0.8315, 0.9992, 0.5155], ["C", 0.665, 0.1643, 0.5175], ["C", 0.8322, 0.4979, 0.5163], ["C", 0.9981, 0.8328, 0.5156], ["C", 0.9977, 0.3346, 0.5181], ["Si", 0.1686, 0.668, 0.481], ["Si", 0.3344, 0.9996, 0.4811], ["Si", 0.1672, 0.1679, 0.4798], ["Si", 0.3327, 0.4994, 0.4808], ["Si", 0.5009, 0.8333, 0.4812], ["Si", 0.4994, 0.3317, 0.481], ["Si", 0.6643, 0.6649, 0.4792], ["Si", 0.8321, 0.0004, 0.4793], ["Si", 0.6655, 0.166, 0.4811], ["Si", 0.8324, 0.4983, 0.4795], ["Si", 0.0005, 0.8332, 0.4785], ["Si", 0.9999, 0.3344, 0.4812], ["C", 0.1667, 0.5, 0.468], ["C", 0.3333, 0.8333, 0.468], ["C", 0.1667, 1.0, 0.468], ["C", 0.3333, 0.3333, 0.468], ["C", 0.5, 0.6667, 0.468], ["C", 0.5, 0.1667, 0.468], ["C", 0.6667, 0.5, 0.468], ["C", 0.8333, 0.8333, 0.468], ["C", 0.6667, 1.0, 0.468], ["C", 0.8333, 0.3333, 0.468], ["C", 0.0, 0.6667, 0.468], ["C", 0.0, 0.1667, 0.468], ["Si", 0.1667, 0.5, 0.4315], ["Si", 0.3333, 0.8333, 0.4315], ["Si", 0.1667, 1.0, 0.4315], ["Si", 0.3333, 0.3333, 0.4315], ["Si", 0.5, 0.6667, 0.4315], ["Si", 0.5, 0.1667, 0.4315], ["Si", 0.6667, 0.5, 0.4315], ["Si", 0.8333, 0.8333, 0.4315], ["Si", 0.6667, 1.0, 0.4315], ["Si", 0.8333, 0.3333, 0.4315], ["Si", 0.0, 0.6667, 0.4315], ["Si", 0.0, 0.1667, 0.4315], ["C", 0.1667, 0.6667, 0.4193], ["C", 0.3333, 0.0, 0.4193], ["C", 0.1667, 0.1667, 0.4193], ["C", 0.3333, 0.5, 0.4193], ["C", 0.5, 0.8333, 0.4193], ["C", 0.5, 0.3333, 0.4193], ["C", 0.6667, 0.6667, 0.4193], ["C", 0.8333, 0.0, 0.4193], ["C", 0.6667, 0.1667, 0.4193], ["C", 0.8333, 0.5, 0.4193], ["C", 0.0, 0.8333, 0.4193], ["C", 0.0, 0.3333, 0.4193], ["Si", 0.1667, 0.6667, 0.3829], ["Si", 0.3333, 0.0, 0.3829], ["Si", 0.1667, 0.1667, 0.3829], ["Si", 0.3333, 0.5, 0.3829], ["Si", 0.5, 0.8333, 0.3829], ["Si", 0.5, 0.3333, 0.3829], ["Si", 0.6667, 0.6667, 0.3829], ["Si", 0.8333, 0.0, 0.3829], ["Si", 0.6667, 0.1667, 0.3829], ["Si", 0.8333, 0.5, 0.3829], ["Si", 0.0, 0.8333, 0.3829], ["Si", 0.0, 0.3333, 0.3829], ["C", 1.0, 0.5, 0.3709], ["C", 0.1667, 0.8333, 0.3709], ["C", 0.0, 0.0, 0.3709], ["C", 0.1667, 0.3333, 0.3709], ["C", 0.3333, 0.6667, 0.3709], ["C", 0.3333, 0.1667, 0.3709], ["C", 0.5, 0.5, 0.3709], ["C", 0.6667, 0.8333, 0.3709], ["C", 0.5, 1.0, 0.3709], ["C", 0.6667, 0.3333, 0.3709], ["C", 0.8333, 0.6667, 0.3709], ["C", 0.8333, 0.1667, 0.3709], ["Si", 1.0, 0.5, 0.3344], ["Si", 0.1667, 0.8333, 0.3344], ["Si", 0.0, 0.0, 0.3344], ["Si", 0.1667, 0.3333, 0.3344], ["Si", 0.3333, 0.6667, 0.3344], ["Si", 0.3333, 0.1667, 0.3344], ["Si", 0.5, 0.5, 0.3344], ["Si", 0.6667, 0.8333, 0.3344], ["Si", 0.5, 1.0, 0.3344], ["Si", 0.6667, 0.3333, 0.3344], ["Si", 0.8333, 0.6667, 0.3344], ["Si", 0.8333, 0.1667, 0.3344], ["C", 0.1667, 0.6667, 0.3222], ["C", 0.3333, 0.0, 0.3222], ["C", 0.1667, 0.1667, 0.3222], ["C", 0.3333, 0.5, 0.3222], ["C", 0.5, 0.8333, 0.3222], ["C", 0.5, 0.3333, 0.3222], ["C", 0.6667, 0.6667, 0.3222], ["C", 0.8333, 0.0, 0.3222], ["C", 0.6667, 0.1667, 0.3222], ["C", 0.8333, 0.5, 0.3222], ["C", 0.0, 0.8333, 0.3222], ["C", 0.0, 0.3333, 0.3222], ["H", 0.1667, 0.6667, 0.3016], ["H", 0.3333, 0.0, 0.3016], ["H", 0.1667, 0.1667, 0.3016], ["H", 0.3333, 0.5, 0.3016], ["H", 0.5, 0.8333, 0.3016], ["H", 0.5, 0.3333, 0.3016], ["H", 0.6667, 0.6667, 0.3016], ["H", 0.8333, 0.0, 0.3016], ["H", 0.6667, 0.1667, 0.3016], ["H", 0.8333, 0.5, 0.3016], ["H", 0.0, 0.8333, 0.3016], ["H", 0.0, 0.3333, 0.3016], ["Si", 0.9976, 0.4985, 0.9992], ["Si", 0.1681, 0.8354, 0.0013], ["Si", 0.0035, 0.0011, 0.9986], ["Si", 0.1672, 0.334, 0.9994], ["Si", 0.3318, 0.666, 0.9988], ["Si", 0.336, 0.1686, 0.0002], ["Si", 0.5013, 0.5017, 0.9981], ["Si", 0.6671, 0.8363, 0.9979], ["Si", 0.499, 0.9985, 0.0106], ["Si", 0.6654, 0.3337, 0.9989], ["Si", 0.8366, 0.6707, 0.9974], ["Si", 0.8359, 0.1652, 0.9992], ["C", 0.1655, 0.6655, 0.0119], ["C", 0.3337, 0.0022, 0.0137], ["C", 0.1685, 0.168, 0.0119], ["C", 0.3344, 0.5014, 0.0113], ["C", 0.4991, 0.8309, 0.0124], ["C", 0.5016, 0.3355, 0.0119], ["C", 0.6677, 0.6693, 0.0103], ["C", 0.8345, 0.9996, 0.0113], ["C", 0.6687, 0.167, 0.0122], ["C", 0.8325, 0.5004, 0.011], ["C", 0.0011, 0.8347, 0.0119], ["C", 0.9995, 0.333, 0.0116], ["Si", 0.1654, 0.6652, 0.0482], ["Si", 0.332, 0.0006, 0.05], ["Si", 0.167, 0.1674, 0.0481], ["Si", 0.3333, 0.4999, 0.0479], ["Si", 0.4998, 0.8311, 0.0494], ["Si", 0.5004, 0.3349, 0.0481], ["Si", 0.6674, 0.6672, 0.0473], ["Si", 0.8343, 0.9996, 0.0478], ["Si", 0.6686, 0.1682, 0.0494], ["Si", 0.833, 0.5008, 0.0477], ["Si", 0.9991, 0.8329, 0.0481], ["Si", 0.0003, 0.3331, 0.0481], ["C", 0.1667, 0.5, 0.0606], ["C", 0.3333, 0.8333, 0.0606], ["C", 0.1667, 1.0, 0.0606], ["C", 0.3333, 0.3333, 0.0606], ["C", 0.5, 0.6667, 0.0606], ["C", 0.5, 0.1667, 0.0606], ["C", 0.6667, 0.5, 0.0606], ["C", 0.8333, 0.8333, 0.0606], ["C", 0.6667, 1.0, 0.0606], ["C", 0.8333, 0.3333, 0.0606], ["C", 0.0, 0.6667, 0.0606], ["C", 0.0, 0.1667, 0.0606], ["Si", 0.1667, 0.5, 0.0971], ["Si", 0.3333, 0.8333, 0.0971], ["Si", 0.1667, 1.0, 0.0971], ["Si", 0.3333, 0.3333, 0.0971], ["Si", 0.5, 0.6667, 0.0971], ["Si", 0.5, 0.1667, 0.0971], ["Si", 0.6667, 0.5, 0.0971], ["Si", 0.8333, 0.8333, 0.0971], ["Si", 0.6667, 1.0, 0.0971], ["Si", 0.8333, 0.3333, 0.0971], ["Si", 0.0, 0.6667, 0.0971], ["Si", 0.0, 0.1667, 0.0971], ["C", 0.1667, 0.6667, 0.1093], ["C", 0.3333, 0.0, 0.1093], ["C", 0.1667, 0.1667, 0.1093], ["C", 0.3333, 0.5, 0.1093], ["C", 0.5, 0.8333, 0.1093], ["C", 0.5, 0.3333, 0.1093], ["C", 0.6667, 0.6667, 0.1093], ["C", 0.8333, 0.0, 0.1093], ["C", 0.6667, 0.1667, 0.1093], ["C", 0.8333, 0.5, 0.1093], ["C", 0.0, 0.8333, 0.1093], ["C", 0.0, 0.3333, 0.1093], ["Si", 0.1667, 0.6667, 0.1457], ["Si", 0.3333, 0.0, 0.1457], ["Si", 0.1667, 0.1667, 0.1457], ["Si", 0.3333, 0.5, 0.1457], ["Si", 0.5, 0.8333, 0.1457], ["Si", 0.5, 0.3333, 0.1457], ["Si", 0.6667, 0.6667, 0.1457], ["Si", 0.8333, 0.0, 0.1457], ["Si", 0.6667, 0.1667, 0.1457], ["Si", 0.8333, 0.5, 0.1457], ["Si", 0.0, 0.8333, 0.1457], ["Si", 0.0, 0.3333, 0.1457], ["C", 1.0, 0.5, 0.1578], ["C", 0.1667, 0.8333, 0.1578], ["C", 0.0, 0.0, 0.1578], ["C", 0.1667, 0.3333, 0.1578], ["C", 0.3333, 0.6667, 0.1578], ["C", 0.3333, 0.1667, 0.1578], ["C", 0.5, 0.5, 0.1578], ["C", 0.6667, 0.8333, 0.1578], ["C", 0.5, 1.0, 0.1578], ["C", 0.6667, 0.3333, 0.1578], ["C", 0.8333, 0.6667, 0.1578], ["C", 0.8333, 0.1667, 0.1578], ["Si", 1.0, 0.5, 0.1943], ["Si", 0.1667, 0.8333, 0.1943], ["Si", 0.0, 0.0, 0.1943], ["Si", 0.1667, 0.3333, 0.1943], ["Si", 0.3333, 0.6667, 0.1943], ["Si", 0.3333, 0.1667, 0.1943], ["Si", 0.5, 0.5, 0.1943], ["Si", 0.6667, 0.8333, 0.1943], ["Si", 0.5, 1.0, 0.1943], ["Si", 0.6667, 0.3333, 0.1943], ["Si", 0.8333, 0.6667, 0.1943], ["Si", 0.8333, 0.1667, 0.1943], ["C", 0.1667, 0.6667, 0.2065], ["C", 0.3333, 0.0, 0.2065], ["C", 0.1667, 0.1667, 0.2065], ["C", 0.3333, 0.5, 0.2065], ["C", 0.5, 0.8333, 0.2065], ["C", 0.5, 0.3333, 0.2065], ["C", 0.6667, 0.6667, 0.2065], ["C", 0.8333, 0.0, 0.2065], ["C", 0.6667, 0.1667, 0.2065], ["C", 0.8333, 0.5, 0.2065], ["C", 0.0, 0.8333, 0.2065], ["C", 0.0, 0.3333, 0.2065], ["H", 0.1667, 0.6667, 0.2271], ["H", 0.3333, 0.0, 0.2271], ["H", 0.1667, 0.1667, 0.2271], ["H", 0.3333, 0.5, 0.2271], ["H", 0.5, 0.8333, 0.2271], ["H", 0.5, 0.3333, 0.2271], ["H", 0.6667, 0.6667, 0.2271], ["H", 0.8333, 0.0, 0.2271], ["H", 0.6667, 0.1667, 0.2271], ["H", 0.8333, 0.5, 0.2271], ["H", 0.0, 0.8333, 0.2271], ["H", 0.0, 0.3333, 0.2271], ["Mg", 0.3646, 0.384, 0.6336], ["O", 0.2498, 0.2628, 0.7241], ["O", 0.2998, 0.5638, 0.8785], ["Ba", 0.8919, 0.0282, 0.6589], ["Ba", 0.1022, 0.4322, 0.6498], ["Ba", 0.7518, 0.5883, 0.5887], ["Mg", 0.3066, 0.0747, 0.6496], ["O", 0.132, 0.8474, 0.5605], ["O", 0.9849, 0.0577, 0.7867], ["O", 0.861, 0.5643, 0.7531], ["O", 0.1343, 0.6205, 0.6838], ["O", 0.7528, 0.5495, 0.6884], ["O", 0.3402, 0.1404, 0.6872], ["O", 0.5639, 0.0373, 0.838], ["O", 0.48, 0.0493, 0.6532], ["O", 0.3223, 0.2619, 0.9173], ["Ba", 0.6658, 0.9369, 0.5944], ["Ba", 0.6938, 0.1858, 0.8775], ["Mg", 0.6229, 0.9498, 0.7114], ["O", 0.333, 0.6791, 0.9676], ["O", 0.2045, 0.7445, 0.9198], ["Ba", 0.6903, 0.4914, 0.9352], ["O", 0.8445, 0.6759, 0.9663], ["Ba", 0.7107, 0.3055, 0.6493], ["Mg", 0.7849, 0.0081, 0.7796], ["Ba", 0.5315, 0.3791, 0.7176], ["Ba", 0.1927, 0.7177, 0.5934], ["Mg", 0.543, 0.7525, 0.7648], ["Ba", 0.0809, 0.0156, 0.5955], ["O", 0.9946, 0.5321, 0.5604], ["Ba", 0.9739, 0.1671, 0.7303], ["Mg", 0.2039, 0.0593, 0.7161], ["O", 0.6616, 0.8145, 0.7977], ["O", 0.8207, 0.1675, 0.6265], ["Ba", 0.1874, 0.7538, 0.742], ["Mg", 0.3422, 0.4954, 0.5777], ["Ba", 0.9502, 0.4256, 0.7866], ["O", 0.0451, 0.2667, 0.6861], ["O", 0.6602, 0.1682, 0.7089], ["Ba", 0.5394, 0.046, 0.9535], ["Mg", 0.1617, 0.6784, 0.9547], ["O", 0.2009, 0.9153, 0.6249], ["Ba", 0.056, 0.5495, 0.8898], ["O", 0.5193, 0.2569, 0.7913], ["Ba", 0.0081, 0.7368, 0.658], ["Ba", 0.8074, 0.7569, 0.7251], ["Ba", 0.4863, 0.1724, 0.5923], ["O", 0.4141, 0.8811, 0.7087], ["O", 0.9974, 0.3034, 0.9124], ["Ba", 0.8775, 0.9062, 0.8266], ["O", 0.0054, 0.4974, 0.9673], ["O", 0.6589, 0.3114, 0.968], ["O", 0.4947, 0.9879, 0.5623], ["O", 0.7196, 0.8204, 0.5591], ["Ba", 0.6746, 0.5382, 0.788], ["O", 0.0751, 0.4325, 0.7451], ["O", 0.797, 0.3614, 0.8326], ["O", 0.7543, 0.1698, 0.7853], ["O", 0.6539, 0.8454, 0.6839], ["Ba", 0.2035, 0.3105, 0.8839], ["O", 0.6956, 0.9286, 0.745], ["Mg", 0.6417, 0.1997, 0.8137], ["O", 0.1682, 0.3338, 0.5615], ["Ba", 0.8969, 0.4369, 0.712], ["Ba", 0.1727, 0.9811, 0.9342], ["O", 0.6776, 0.3417, 0.5614], ["O", 0.5086, 0.5039, 0.5608], ["O", 0.1651, 0.3322, 0.9677], ["Mg", 0.4729, 0.0672, 0.691], ["Ba", 0.5237, 0.0673, 0.7577], ["Mg", 0.2276, 0.2528, 0.6811], ["O", 0.339, 0.6596, 0.5612], ["O", 0.3139, 0.1619, 0.5612], ["Ba", 0.6387, 0.6351, 0.6562], ["Ba", 0.2578, 0.1993, 0.7757], ["O", 0.9439, 0.5349, 0.6251], ["Mg", 0.7849, 0.5082, 0.8511], ["O", 0.8274, 0.8259, 0.6203], ["O", 0.3747, 0.4574, 0.6713], ["Mg", 0.3266, 0.3198, 0.9524], ["Ba", 0.4418, 0.7954, 0.8238], ["O", 0.0135, 0.9555, 0.701], ["O", 0.3811, 0.7821, 0.7744], ["O", 0.1942, 0.8519, 0.9706], ["Ba", 0.8339, 0.9887, 0.9347], ["O", 0.6133, 0.9865, 0.9129], ["O", 0.8251, 0.1348, 0.5604], ["Ba", 0.2981, 0.527, 0.7175], ["O", 0.8321, 0.1685, 0.9675], ["O", 0.3394, 0.1597, 0.9689], ["Ba", 0.4303, 0.7106, 0.9193], ["O", 0.0099, 0.0051, 0.9675], ["Mg", 0.0011, 0.3311, 0.95], ["Ba", 0.9628, 0.3373, 0.59], ["O", 0.4936, 0.4902, 0.9667], ["O", 0.6501, 0.8519, 0.9671], ["O", 0.3078, 0.5086, 0.6142], ["O", 0.7775, 0.468, 0.8871], ["O", 0.5311, 0.5801, 0.7482], ["O", 0.8263, 0.6676, 0.8298], ["Ba", 0.3982, 0.7842, 0.6633], ["O", 0.2066, 0.1874, 0.6416], ["O", 0.5528, 0.3996, 0.6242], ["O", 0.258, 0.0117, 0.7484]]}, "definitions": "The barrier for holes is the channel's valence edge less the insulator's, and that for electrons is the insulator's conduction edge less the channel's. By our own rule, the glass's valence edge passes over one filled level for every 20 anions, which in oxides usually puts it 0.2 to 0.7 eV under the highest, and with nitrogen can put it further. Its conduction edge passes over up to as many empty levels that are spread over fewer than ten atoms.", "run_times": ["r²SCAN and HSE06 on the channel's crystal (8 atoms): 8 s on 16 vCPUs (Intel Xeon).", "melt, quench and vibrations of the glass with PET-MAD, 6 runs (100 atoms): 1,374 to 1,744 s each on 4 vCPUs (AMD EPYC).", "r²SCAN relaxation of the glass in the DFT code, 6 runs (100 atoms): 311 to 1,390 s each on 16 vCPUs (AMD EPYC, Intel Xeon).", "levels of the glass in the DFT code, once with HSE06 and twice with dielectric-dependent PBE0, 6 runs (100 atoms): 330 to 751 s each on 16 vCPUs (AMD EPYC, Intel Xeon).", "melt and quench of the insulator on the channel with PET-MAD, 10 runs (272 atoms): 622 to 1,940 s each on 16 vCPUs (AMD EPYC, Intel Xeon).", "r²SCAN relaxation of the stack in the DFT code, 10 runs (368 atoms): 231 to 931 s each on 16 vCPUs (AMD EPYC, Intel Xeon)."]}